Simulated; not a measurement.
{"material": "amorphous SiO₂/largely crystalline HfO₂ with an oxide layer of 75% Nb and 25% Ba", "family": "dipole layers between amorphous silica and largely crystalline hafnia", "design": {"dopant": "Nb", "codopant": "Ba", "share": 25}, "added_cations_1e14_per_cm2": {"Ba": 1.81, "Nb": 5.44}, "method": "Learned potentials made this structure. NEP89 quenched the two films, and PET-MAD relaxed them, and then, with every mass set to 25 u, melted the middle of the stack at 5000 K, held it at 3200 K for 4.5 ps, cooled it to 1400 K in 9 ps and then to 100 K, and relaxed it. r²SCAN at 500 eV (PAW, Γ point, dipole correction) then relaxed it for up to 12 steps, towards 0.12 eV/Å. Atoms tagged 0 stayed where the potentials put them, and those tagged 2 moved as one body. The undoped stacks' and crystalline oxides' values were calculated beforehand in the DFT code, with the same PAW files. A threshold shift is the vacuum step of a blank, which is the same stack with a layer of HfO₂, less this stack's.", "check_against_measurements": "This method missed its check: for six elements, differences between mean shifts were 0.32 V off, where 0.25 was allowed and predicting no change gives 0.44. That supports a large change's direction, and not its size. The other quantities are unchecked. No measured shift was compared for Ba. No measured shift was compared for Nb.", "limits": "There is no silicon channel, gate metal or fixed charge, and the layer was put at the interface by hand. The potentials have no explicit long-range electrostatics. PET-MAD's energies favour large dipoles more than r²SCAN's do, so it probably exaggerates differences between layers. The slab's free faces can set its gap. The melt's height is fixed by an assumed volume for each oxide, which the added thickness mostly repeats.", "note": "This is one small glass. Its step scatters from glass to glass by 0.6 to 1.2 V, depending on the layer, so only the mean of many is a prediction. A state's shares are as the DFT code divides it among the atoms, and another division would give other shares.", "zero_of_the_shifts": "The blank only adds HfO₂ to HfO₂, which should shift nothing, yet its vacuum step lies 0.26 ± 0.05 V from that of the stack with no layer, for an unknown cause. So the zero of these shifts is unsure by about that much, and those from the blank were mostly more negative than the measured ones.", "threshold_shift_of_all_cells_V": {"mean": -0.672, "standard_error": 0.066, "cells": 127, "mean_from_the_stack_with_no_layer": -0.406}, "r2SCAN": {"vacuum_step_hafnia_less_silica_eV": -1.78, "slab_gap_eV": 2.881, "highest_filled_state_shares": {"O": 0.95, "Si": 0.03, "Hf": 0.0, "Nb": 0.0, "Ba": 0.01}, "lowest_empty_state_shares": {"O": 0.32, "Si": 0.01, "Hf": 0.03, "Nb": 0.63, "Ba": 0.0}, "threshold_shift_V": 0.155, "largest_force_left_eV_per_angstrom": 0.264, "dopants": {"Ba": {"effective_coordination_number": 4.14, "oxygen_bond_angstrom": 2.671, "share_of_its_oxygens_on_Si": 0.67, "share_of_its_oxygens_on_Hf": 0.0}, "Nb": {"effective_coordination_number": 4.41, "oxygen_bond_angstrom": 1.917, "share_of_its_oxygens_on_Si": 0.38, "share_of_its_oxygens_on_Hf": 0.38}}, "Si_O_Si_bridges": 43, "oxygens_on_one_Si": 11, "O_O_bonds": 0}, "structure_from_the_learned_potentials": {"cell_angstrom": [10.5, 10.5, 30.0], "elements": "O Si O O O O O O O O O O O Si Si Si O O Si Si O O O O Si Si O Si Si O Si O Si O O O O Si O Si Si O O O Si O O O O O Si O O O O O O O Si O Si O Si O O Si Si Si Si O O O O Hf O O O Hf O O O Hf O O Hf O O Hf Hf O O Hf O O O O Hf O O O O Hf Hf O Hf O Hf Hf O Hf O O O Hf O O Hf O O Hf O O O Hf Hf O Hf O O O O Hf Hf O O Hf O O O O O Hf O O O O O O O Nb Nb O O Ba Nb O Nb Nb O Ba O Nb O O O O O O O", "tags": "1001100011101111001100100000111001101100011111010110100111100001110011001211212221112211222111111221212222212112122211212211211122122112211122211111111111111111111111111", "positions_angstrom": [[3.977, 2.93, 17.088], [8.002, 7.991, 6.167], [7.133, 3.147, 7.538], [7.797, 6.664, 9.6], [1.2, 4.581, 10.109], [8.863, 3.274, 5.63], [6.727, 7.056, 5.78], [1.797, 2.548, 8.617], [9.866, 6.63, 11.474], [3.992, 5.581, 11.125], [3.104, 9.983, 10.756], [3.029, 1.208, 6.703], [7.562, 8.038, 12.044], [5.382, 2.891, 16.144], [0.234, 3.073, 12.045], [3.152, 6.478, 9.994], [7.755, 9.486, 5.505], [6.931, 1.698, 5.281], [4.793, 4.168, 11.007], [9.014, 9.943, 13.985], [6.109, 5.636, 7.913], [7.339, 0.576, 7.641], [8.483, 4.376, 9.177], [2.779, 5.827, 8.518], [5.842, 5.8, 6.326], [6.678, 1.872, 8.408], [9.803, 2.257, 8.086], [6.895, 0.259, 6.083], [4.211, 9.359, 9.832], [1.848, 6.838, 10.947], [0.685, 5.715, 11.242], [10.271, 7.116, 8.298], [10.006, 3.238, 6.767], [3.671, 8.426, 17.308], [5.185, 3.645, 12.499], [5.298, 10.439, 6.085], [6.151, 4.499, 10.213], [5.897, 2.337, 13.282], [10.113, 4.796, 7.213], [2.876, 5.554, 6.919], [8.895, 7.682, 8.956], [7.548, 2.004, 9.749], [5.175, 2.11, 14.742], [7.45, 2.779, 13.557], [9.134, 8.117, 11.654], [10.154, 2.36, 13.345], [8.03, 8.326, 7.752], [3.724, 3.258, 10.208], [1.516, 6.285, 6.334], [6.664, 2.478, 17.011], [8.837, 2.384, 14.332], [4.183, 9.732, 8.25], [9.11, 3.594, 15.425], [0.881, 2.665, 6.118], [4.234, 6.1, 6.195], [9.277, 8.722, 10.13], [5.064, 8.856, 13.115], [5.757, 9.661, 10.345], [2.102, 3.18, 10.067], [3.01, 3.944, 6.725], [10.464, 6.344, 6.874], [6.355, 4.455, 5.511], [4.367, 0.51, 7.288], [0.513, 4.635, 12.46], [9.698, 2.815, 10.829], [7.121, 5.272, 9.168], [2.219, 2.569, 7.037], [7.271, 3.165, 5.925], [8.938, 2.843, 9.427], [4.096, 7.725, 9.771], [9.401, 7.14, 5.868], [5.075, 1.674, 8.191], [8.399, 9.169, 17.68], [9.189, 10.036, 24.291], [3.935, 9.92, 20.884], [6.243, 7.09, 16.11], [5.688, 8.573, 22.898], [9.248, 5.805, 20.546], [2.188, 0.796, 22.711], [2.189, 3.321, 22.899], [7.439, 0.83, 24.667], [7.378, 8.4, 19.283], [0.638, 8.2, 17.21], [1.056, 5.659, 16.488], [7.438, 7.454, 23.188], [3.937, 6.08, 24.659], [5.812, 6.95, 18.896], [3.909, 3.087, 19.411], [2.189, 10.038, 24.292], [3.94, 8.888, 24.719], [9.187, 0.79, 22.708], [5.708, 0.477, 20.623], [7.655, 9.939, 20.546], [9.13, 2.189, 19.053], [0.53, 7.17, 21.042], [10.37, 9.529, 15.071], [7.226, 3.102, 18.868], [3.939, 0.83, 24.662], [2.189, 8.571, 22.9], [5.58, 4.468, 15.697], [5.689, 6.047, 22.706], [2.248, 5.717, 20.594], [3.938, 2.205, 23.192], [9.188, 3.316, 22.903], [5.689, 4.79, 24.288], [7.436, 3.64, 24.718], [3.937, 7.456, 23.189], [0.55, 3.189, 19.266], [7.438, 8.888, 24.714], [3.921, 8.486, 19.359], [5.607, 1.869, 19.216], [0.44, 3.637, 24.718], [7.369, 7.148, 21.029], [5.69, 10.039, 24.291], [9.19, 8.567, 22.9], [0.436, 6.078, 24.668], [9.131, 0.862, 20.634], [3.978, 4.587, 20.872], [9.192, 6.04, 22.707], [2.149, 0.512, 20.597], [2.183, 6.044, 22.709], [3.939, 3.64, 24.717], [5.483, 4.401, 18.882], [0.575, 8.312, 19.295], [0.438, 7.451, 23.193], [7.645, 4.91, 17.485], [5.735, 5.707, 20.583], [0.1, 9.978, 20.359], [0.439, 8.887, 24.719], [7.438, 6.081, 24.659], [7.561, 4.642, 20.361], [2.188, 4.788, 24.291], [7.437, 2.203, 23.193], [9.21, 7.334, 19.227], [3.881, 1.896, 21.08], [0.439, 2.202, 23.192], [5.688, 3.322, 22.897], [0.705, 3.28, 17.107], [1.608, 2.4, 11.435], [0.438, 1.938, 21.04], [5.691, 0.796, 22.71], [9.189, 4.788, 24.291], [0.436, 0.828, 24.663], [2.188, 1.863, 19.129], [2.567, 3.931, 14.812], [2.22, 7.046, 19.068], [5.667, 9.52, 19.12], [3.627, 5.764, 16.818], [9.821, 4.801, 18.642], [9.714, 4.843, 16.72], [2.392, 4.126, 16.513], [5.615, 1.034, 12.414], [8.072, 8.827, 14.816], [4.835, 6.402, 13.843], [5.937, 5.726, 17.14], [7.967, 10.492, 12.806], [2.385, 7.345, 16.574], [9.294, 8.442, 16.202], [4.026, 7.138, 20.973], [2.224, 9.745, 12.95], [7.379, 1.948, 21.045], [6.355, 9.675, 12.148], [9.222, 6.524, 16.02], [9.939, 9.042, 12.744], [0.466, 4.614, 20.796], [2.298, 4.362, 18.966], [2.211, 9.573, 19.181], [2.604, 7.652, 14.82], [8.85, 0.891, 14.896]]}, "structure_after_r2SCAN": {"cell_angstrom": [10.5, 10.5, 30.0], "elements": "O Si O O O O O O O O O O O Si Si Si O O Si Si O O O O Si Si O Si Si O Si O Si O O O O Si O Si Si O O O Si O O O O O Si O O O O O O O Si O Si O Si O O Si Si Si Si O O O O Hf O O O Hf O O O Hf O O Hf O O Hf Hf O O Hf O O O O Hf O O O O Hf Hf O Hf O Hf Hf O Hf O O O Hf O O Hf O O Hf O O O Hf Hf O Hf O O O O Hf Hf O O Hf O O O O O Hf O O O O O O O Nb Nb O O Ba Nb O Nb Nb O Ba O Nb O O O O O O O", "tags": "1001100011101111001100100000111001101100011111010110100111100001110011001211212221112211222111111221212222212112122211212211211122122112211122211111111111111111111111111", "positions_angstrom": [[4.106, 2.564, 16.982], [8.002, 7.991, 6.167], [7.133, 3.147, 7.538], [7.806, 6.654, 9.594], [1.261, 4.546, 10.114], [8.863, 3.274, 5.63], [6.727, 7.056, 5.78], [1.797, 2.548, 8.617], [9.88, 6.507, 11.442], [4.014, 5.559, 11.114], [3.296, 9.96, 10.841], [3.029, 1.208, 6.703], [7.605, 7.866, 12.025], [5.486, 2.573, 16.024], [0.278, 2.972, 12.025], [3.165, 6.447, 10.001], [7.755, 9.486, 5.505], [6.931, 1.698, 5.281], [4.816, 4.16, 11.01], [9.072, 9.69, 13.987], [6.109, 5.636, 7.913], [7.339, 0.576, 7.641], [8.492, 4.367, 9.18], [2.779, 5.827, 8.518], [5.842, 5.8, 6.326], [6.678, 1.872, 8.408], [9.803, 2.257, 8.086], [6.895, 0.259, 6.083], [4.29, 9.313, 9.812], [1.86, 6.796, 10.979], [0.728, 5.627, 11.255], [10.271, 7.116, 8.298], [10.006, 3.238, 6.767], [3.782, 8.013, 17.259], [5.294, 3.618, 12.477], [5.298, 10.439, 6.085], [6.173, 4.503, 10.216], [5.973, 2.262, 13.168], [10.113, 4.796, 7.213], [2.876, 5.554, 6.919], [8.895, 7.682, 8.956], [7.548, 2.0, 9.748], [5.262, 1.86, 14.59], [7.538, 2.625, 13.486], [9.17, 7.992, 11.63], [10.209, 2.178, 13.283], [8.03, 8.326, 7.752], [3.766, 3.223, 10.219], [1.516, 6.285, 6.334], [6.75, 2.096, 16.881], [8.901, 2.144, 14.259], [4.183, 9.732, 8.25], [9.166, 3.314, 15.386], [0.881, 2.665, 6.118], [4.234, 6.1, 6.195], [9.295, 8.685, 10.154], [5.228, 8.781, 13.092], [5.885, 9.524, 10.23], [2.148, 3.139, 10.065], [3.01, 3.944, 6.725], [10.464, 6.344, 6.874], [6.355, 4.455, 5.511], [4.367, 0.51, 7.288], [0.546, 4.535, 12.468], [9.714, 2.795, 10.82], [7.131, 5.264, 9.153], [2.219, 2.569, 7.037], [7.271, 3.165, 5.925], [8.946, 2.832, 9.425], [4.09, 7.697, 9.747], [9.401, 7.14, 5.868], [5.075, 1.674, 8.191], [8.524, 8.819, 17.661], [9.287, 9.548, 24.219], [4.045, 9.474, 20.813], [6.511, 6.794, 16.342], [5.787, 8.085, 22.826], [9.329, 5.362, 20.48], [2.287, 0.308, 22.639], [2.288, 2.833, 22.827], [7.538, 0.342, 24.595], [7.452, 7.959, 19.198], [0.717, 7.794, 17.148], [1.137, 5.248, 16.407], [7.536, 6.966, 23.115], [4.036, 5.592, 24.587], [5.833, 6.539, 18.909], [4.01, 2.646, 19.325], [2.288, 9.55, 24.22], [4.038, 8.4, 24.647], [9.285, 0.302, 22.636], [5.814, 0.051, 20.532], [7.752, 9.483, 20.457], [9.216, 1.758, 18.986], [0.621, 6.707, 20.969], [10.41, 9.264, 15.1], [7.344, 2.708, 18.732], [4.037, 0.342, 24.59], [2.288, 8.083, 22.828], [5.736, 4.16, 15.604], [5.788, 5.559, 22.634], [2.334, 5.259, 20.521], [4.037, 1.717, 23.12], [9.287, 2.828, 22.831], [5.787, 4.302, 24.216], [7.534, 3.152, 24.645], [4.036, 6.968, 23.117], [0.638, 2.74, 19.197], [7.536, 8.4, 24.642], [4.028, 8.036, 19.311], [5.736, 1.469, 19.138], [0.538, 3.149, 24.645], [7.463, 6.7, 20.959], [5.788, 9.551, 24.219], [9.289, 8.079, 22.827], [0.534, 5.59, 24.595], [9.218, 0.409, 20.556], [4.073, 4.119, 20.802], [9.291, 5.552, 22.634], [2.251, 0.067, 20.516], [2.282, 5.556, 22.637], [4.038, 3.152, 24.645], [5.566, 4.0, 18.803], [0.666, 7.866, 19.233], [0.537, 6.963, 23.121], [7.69, 4.497, 17.476], [5.82, 5.252, 20.534], [0.187, 9.53, 20.278], [0.538, 8.399, 24.647], [7.537, 5.593, 24.587], [7.645, 4.196, 20.298], [2.287, 4.3, 24.218], [7.536, 1.715, 23.121], [9.293, 6.902, 19.159], [3.984, 1.439, 20.99], [0.538, 1.714, 23.119], [5.787, 2.834, 22.825], [0.755, 2.866, 17.058], [1.636, 2.329, 11.39], [0.538, 1.476, 20.961], [5.79, 0.308, 22.638], [9.287, 4.3, 24.219], [0.535, 0.34, 24.591], [2.291, 1.415, 19.038], [2.538, 3.364, 14.769], [2.304, 6.594, 18.995], [5.76, 9.105, 19.04], [3.721, 5.322, 16.78], [9.892, 4.382, 18.598], [9.815, 4.5, 16.689], [2.45, 3.672, 16.443], [5.74, 1.027, 12.184], [8.159, 8.493, 14.748], [6.278, 6.514, 13.727], [5.956, 5.321, 17.129], [8.024, 10.288, 12.793], [2.513, 6.919, 16.513], [9.412, 8.097, 16.189], [4.09, 6.675, 20.93], [2.324, 9.247, 12.936], [7.482, 1.472, 21.003], [6.389, 9.684, 12.05], [9.282, 6.174, 15.981], [9.998, 8.864, 12.739], [0.548, 4.152, 20.733], [2.382, 3.912, 18.905], [2.305, 9.111, 19.137], [2.629, 7.314, 14.799], [8.916, 0.655, 14.842]]}, "run_times": ["melt and quench of 2 cells with the learned potential PET-MAD, 64 runs (169 atoms): 2,236 to 5,344 s each on 4 vCPUs (AMD EPYC, Intel Xeon).", "r²SCAN relaxation, 127 runs (169 atoms): 127 to 1,087 s each on 16 vCPUs (AMD EPYC, Intel Xeon).", "HSE06 single point, 4 runs (169 atoms): 777 to 958 s each on 16 vCPUs (Intel Xeon)."]}